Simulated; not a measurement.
{"formula": "WPt5Cu2", "space_group": "I4/mmm", "property": "plasma frequency and Fermi velocity", "method": {"name": "r²SCAN", "program": "The DFT code and BoltzTraP2 26.3.1", "known_error": "In our tests on 28 metals, its plasma frequencies missed the measured ones by 13% in the median and were mostly too high, most of all in the magnets Fe and FeSn, at 1.7 and 2.6 times the measured."}, "notes": ["BoltzTraP2 interpolated the bands from 1066 irreducible k-points. The sums over the Fermi surface are at 300 K, without spin–orbit coupling. The plasma frequency is Drude's, unscreened. All electrons are taken to have one mean free path λ, which isn't calculated. Correlations that make electrons heavier are left out."], "structure": {"cell": {"a": 3.938, "c": 14.844}, "sites": [["W", "2a", 0, 0, 0], ["Pt", "2b", 0, 0, 0.5], ["Pt", "8g", 0, 0.5, 0.1287], ["Cu", "4e", 0, 0, 0.2522]], "relaxed_in": "r²SCAN", "starting_structure": "a calculated one from the Alexandria database"}, "values": {"plasma_frequency_eV": 4.15, "rms_fermi_velocity_1e5_m_per_s": 3.13, "resistivity_times_mean_free_path_1e-16_ohm_m2": 10.4, "lowest_plasma_frequency_eV": 4.02, "highest_plasma_frequency_eV": 4.22, "resistivity_times_mean_free_path_along_best_axis_1e-16_ohm_m2": 9.45, "resistivity_times_mean_free_path_along_worst_axis_1e-16_ohm_m2": 12.9}, "ground_state": {"method": "r²SCAN", "program": "dft", "energy_above_hull_meV_per_atom": 54, "magnetic_order": "none"}, "notes_on_the_results": {"notes": ["The plasma frequency is 4.22 eV in the ab plane and 4.02 along c, with a root mean square of 4.15. On their own k-mesh, these sums have 0.97 states per eV and atom at the Fermi level.", "The resistivity times λ is 9.45 × 10⁻¹⁶ Ω m² in the ab plane and 12.9 along c, with a harmonic mean of 10.4."]}, "run_times": {"this_property": ["r²SCAN single point with band energies, 2 runs (8 atoms, 400 k-points): 16 s (bands at 161 k-points) and 17 s (bands at 87 k-points) on 4 vCPUs (AMD EPYC).", "r²SCAN single point with band energies, 5 runs (8 atoms, 400 k-points): from 11 s (bands at 320 k-points) to 19 s (bands at 1,066 k-points) on 16 vCPUs (AMD EPYC), summing to 73 s.", "BoltzTraP2, band interpolation and Boltzmann transport, 4 runs (8 atoms, 8 bands): from 4 s (87 irreducible k-points) to 13 s (1,066 irreducible k-points) on 4 vCPUs (AMD EPYC), summing to 28 s.", "Together these used 24 vCPU-minutes."]}}